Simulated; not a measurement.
{"material": "RhSi", "structure_type": "MnP type", "space_group": "Pnma (62)", "method": "Plane-wave PAW DFT, on a perfect, fully ordered crystal. r²SCAN, PBEsol and RPBE each relaxed it at 0 K within its space group, and searched its primitive cell for a lower electronic or magnetic state. Each keeps its own lattice. The main method is r²SCAN, whose lattice and moments any further method takes, with no such search. Spin–orbit coupling is left out unless it's named. The linearised Boltzmann equation was solved with harmonic phonons and their couplings from density-functional perturbation theory. It leaves out thermal expansion, anharmonicity, defects, and scattering by other electrons or by spins. A mean resistivity is that of the mean conductivity. A mean free path is the Fermi surface's ρλ over the resistivity, unless it's weighted by the current.", "lab_check": "This method missed its lab check. At room temperature the main method differed from the measured phonon-limited resistivities of 10 compounds by a factor of 1.6 on average (7 too low). Studies of one compound can differ by 70%. It differed from 16 less certain values, most of which include defects' resistance, by a factor of 1.9 on average (15 too low).", "conventional_cell_by_method": {"r²SCAN": {"a_A": 5.5445, "b_A": 3.0898, "c_A": 6.3786}, "PBEsol": {"a_A": 5.5383, "b_A": 3.0615, "c_A": 6.3683}, "RPBE": {"a_A": 5.6105, "b_A": 3.1238, "c_A": 6.4537}}, "primitive_cell_in_r²SCAN": {"vectors_A": [[5.5445, 0.0, 0.0], [0.0, 3.0898, 0.0], [0.0, 0.0, 6.3786]], "fractional_sites": [["Si", 0.6838, 0.25, 0.9431], ["Si", 0.3162, 0.75, 0.0569], ["Si", 0.1838, 0.25, 0.5569], ["Si", 0.8162, 0.75, 0.4431], ["Rh", 0.5021, 0.25, 0.2975], ["Rh", 0.4979, 0.75, 0.7025], ["Rh", 0.0021, 0.25, 0.2025], ["Rh", 0.9979, 0.75, 0.7975]]}, "by_method": {"r²SCAN": {"resistivity_uohm_cm": {"295 K": {"along a": 244.0, "along b": 24.0, "along c": 65.1, "mean": 49.1}, "373 K": {"along a": 314.0, "along b": 31.5, "along c": 85.0, "mean": 64.3}, "673 K": {"along a": 555.0, "along b": 59.5, "along c": 166.0, "mean": 122.0}}, "at_295_K": {"mean_free_path_nm": {"along a": 4.49, "along b": 6.56, "along c": 4.68}, "current_weighted_mean_free_path_nm": {"along a": 5.35, "along b": 9.03, "along c": 4.94}}, "on_the_0_K_Fermi_surface": {"electron_phonon_coupling": 0.324, "transport_coupling": {"along a": 0.369, "along b": 0.308, "along c": 0.355}, "log_mean_phonon_meV": 14.9, "squared_plasma_energy_eV2": {"along a": 1.48, "along b": 12.4, "along c": 5.7}}}, "PBEsol": {"resistivity_uohm_cm": {"295 K": {"along a": 263.0, "along b": 29.1, "along c": 66.0, "mean": 56.3}, "373 K": {"along a": 335.0, "along b": 37.7, "along c": 85.9, "mean": 72.9}, "673 K": {"along a": 568.0, "along b": 69.0, "along c": 164.0, "mean": 134.0}}, "at_295_K": {"mean_free_path_nm": {"along a": 4.09, "along b": 6.02, "along c": 4.69}, "current_weighted_mean_free_path_nm": {"along a": 4.83, "along b": 7.92, "along c": 5.13}}, "on_the_0_K_Fermi_surface": {"electron_phonon_coupling": 0.314, "transport_coupling": {"along a": 0.369, "along b": 0.299, "along c": 0.336}, "log_mean_phonon_meV": 14.7, "squared_plasma_energy_eV2": {"along a": 1.35, "along b": 10.2, "along c": 5.31}}}, "RPBE": {"resistivity_uohm_cm": {"295 K": {"along a": 273.0, "along b": 27.6, "along c": 73.3, "mean": 56.0}, "373 K": {"along a": 346.0, "along b": 35.8, "along c": 95.0, "mean": 72.6}, "673 K": {"along a": 579.0, "along b": 65.8, "along c": 182.0, "mean": 134.0}}, "at_295_K": {"mean_free_path_nm": {"along a": 3.98, "along b": 5.96, "along c": 4.36}, "current_weighted_mean_free_path_nm": {"along a": 4.75, "along b": 8.04, "along c": 4.67}}, "on_the_0_K_Fermi_surface": {"electron_phonon_coupling": 0.312, "transport_coupling": {"along a": 0.363, "along b": 0.297, "along c": 0.351}, "log_mean_phonon_meV": 14.3, "squared_plasma_energy_eV2": {"along a": 1.29, "along b": 10.8, "along c": 4.99}}}, "r²SCAN with spin–orbit coupling": {"resistivity_uohm_cm": {"295 K": {"along a": 251.0, "along b": 25.6, "along c": 68.7, "mean": 52.0}, "373 K": {"along a": 322.0, "along b": 33.4, "along c": 89.1, "mean": 67.7}, "673 K": {"along a": 579.0, "along b": 63.0, "along c": 173.0, "mean": 128.0}}, "at_295_K": {"mean_free_path_nm": {"along a": 4.41, "along b": 6.33, "along c": 4.57}, "current_weighted_mean_free_path_nm": {"along a": 5.2, "along b": 8.68, "along c": 4.83}}, "on_the_0_K_Fermi_surface": {"electron_phonon_coupling": 0.324, "transport_coupling": {"along a": 0.372, "along b": 0.31, "along c": 0.355}, "log_mean_phonon_meV": 15.0, "squared_plasma_energy_eV2": {"along a": 1.46, "along b": 11.9, "along c": 5.33}}}}, "mean_resistivity_at_295_K": {"range_across_methods_as_percent_of_their_mean": 13.0, "over_copper's_in_the_same_functional": {"r²SCAN": 29.6, "PBEsol": 34.7, "RPBE": 30.0, "r²SCAN with spin–orbit coupling": 31.4}}, "convergence_in_r²SCAN_at_295_K": {"meshes": {"electrons": [12, 20, 10], "phonons": [3, 5, 2], "scattering": [12, 20, 12]}, "compared_with": {"electrons": [15, 28, 15], "phonons": [5, 7, 3], "scattering": [18, 28, 18]}, "largest_change_of_the_resistivity_along_an_axis_percent": 0.4}, "run_times": ["r²SCAN relaxation of the crystal, with a search for lower electronic states, in the DFT code (8 atoms): 232 s on 32 vCPUs (AMD EPYC).", "PBEsol relaxation of the crystal, with a search for lower electronic states, in the DFT code (8 atoms): 65 s on 32 vCPUs (AMD EPYC).", "RPBE relaxation of the crystal, with a search for lower electronic states, in the DFT code (8 atoms): 75 s on 32 vCPUs (AMD EPYC).", "r²SCAN phonons and phonon-limited resistivity, in the DFT code, 3 runs (8 atoms): 2,540 to 6,510 s each on 32 vCPUs (AMD EPYC).", "PBEsol phonons and phonon-limited resistivity, in the DFT code, 2 runs (8 atoms): 1,551 to 2,509 s each on 32 vCPUs (AMD EPYC).", "RPBE phonons and phonon-limited resistivity, in the DFT code, 2 runs (8 atoms): 1,657 to 2,293 s each on 32 vCPUs (AMD EPYC, Intel Xeon).", "r²SCAN with spin–orbit coupling phonons and phonon-limited resistivity, in the DFT code, in which at least one calculation stopped for want of memory, 2 runs: 13,980 to 17,555 s each on 32 vCPUs (AMD EPYC).", "r²SCAN with spin–orbit coupling phonons and phonon-limited resistivity, in the DFT code, 2 runs (8 atoms): 553 to 759 s each on one H200."]}